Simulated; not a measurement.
{"formula": "KCdMnBr5", "space_group": "C2/c", "property": "band gap", "method": {"name": "HSE06, without phonons or spin–orbit coupling", "program": "dft", "known_error": "We have no test on such magnets, and in our tests on 44 magnetic insulators of 3d metals HSE06 missed the measured gap by 0.7 eV on average."}, "notes": ["Whether the gap is direct is judged in the zone of the magnetic cell, which is twice as large as the crystal's primitive cell and folds its bands.", "Excitations within a partly filled d shell can absorb light far below this gap.", "The remaining notes are on the crystal's structure and ground state.", "r²SCAN+U+rVV10 can choose the wrong magnetic order, or give one to a crystal that really has none."], "values": {"band_gap_eV": 3.84, "gap_type": "direct", "least_direct_gap_eV": 3.84, "sizes_of_the_largest_moments_within_atomic_spheres_μB": {"Mn": 4.42}}, "structure": {"cell": {"a": 9.121, "b": 12.329, "c": 9.747, "beta": 111.43}, "sites": [["K", "4e", 0, 0.3527, 0.25], ["Cd", "4a", 0, 0, 0], ["Mn", "4e", 0, 0.6837, 0.25], ["Br", "4e", 0, 0.0873, 0.25], ["Br", "8f", 0.1285, 0.2024, 0.6141], ["Br", "8f", 0.1835, 0.4328, 0.9536]], "relaxed_in": "r²SCAN+U+rVV10 (U = 1.7 eV on Mn)", "starting_structure": "a calculated one from the Alexandria database"}, "ground_state": {"method": "r²SCAN+U+rVV10", "program": "dft", "energy_above_hull_meV_per_atom": 60, "band_gap_eV": 3.21, "magnetic_order": "antiferromagnetic"}, "run_times": {"this_property": ["HSE06 single point with band energies (32 atoms, 6 k-points, bands at 7 k-points, spin-polarised): 72 s on 32 vCPUs (Intel Xeon)."]}}